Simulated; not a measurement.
{"formula": "Cr2F5", "space_group": "C2/c", "property": "band gap", "method": {"name": "HSE06, without phonons or spin–orbit coupling", "program": "dft", "known_error": "In our tests on 44 magnetic insulators of 3d metals, HSE06 missed the measured gap, mostly an edge of absorption, by 0.7 eV on average, and was usually too wide."}, "notes": ["Whether the gap is direct is judged in the zone of the magnetic cell, which is twice as large as the crystal's primitive cell and folds its bands.", "Excitations within a partly filled d shell can absorb light far below this gap.", "The remaining notes are on the crystal's structure and ground state.", "r²SCAN+U can choose the wrong magnetic order, or give one to a crystal that really has none."], "caution": "The crystal's structure or ground state is in some doubt; see the notes after the results.", "structure": {"cell": {"a": 7.81, "b": 7.453, "c": 7.131, "beta": 120.56}, "sites": [["Cr", "4c", 0.25, 0.25, 0], ["Cr", "4d", 0.25, 0.25, 0.5], ["F", "4e", 0, 0.1838, 0.25], ["F", "8f", 0.1327, 0.223, 0.6787], ["F", "8f", 0.1808, 0.4957, 0.4602]], "relaxed_in": "r²SCAN+U (U = 1 eV on Cr)", "starting_structure": "a measured one from the Crystallography Open Database"}, "values": {"band_gap_eV": 2.62, "gap_type": "indirect, but nearly direct", "least_direct_gap_eV": 2.63, "sizes_of_the_largest_moments_within_atomic_spheres_μB": {"Cr": 3.09}}, "measured": ["Measured: ordered moment 3.59 μB (for Cr, 2 K, neutron powder diffraction).", "Measured: ordered moment 2.66 μB (for Cr, 2 K, neutron powder diffraction)."], "ground_state": {"method": "r²SCAN+U", "program": "dft", "energy_above_hull_meV_per_atom": 10, "band_gap_eV": 1.19, "magnetic_order": "antiferromagnetic"}, "notes_on_the_results": {"notes": ["The remaining notes are on the crystal's structure and ground state.", "The lowest calculated mixture of competing phases rests on the fitted energy of Cr, with which that metal's compounds are usually off by 0.1 eV for each of its atoms, and seldom by over 0.3. Alloys and other metal-rich compounds of Cr are left out in r²SCAN+U, and one of them might lower the mixture.", "In rougher runs, whose k-points may differ, another magnetic order has nearly the lowest one's energy, and a gap in r²SCAN+U that is about 0.4 eV wider."]}, "run_times": {"this_property": ["HSE06 single point with band energies (28 atoms, 3×3×3 k-mesh, bands at 4 k-points, spin-polarised): 4.8 min on 16 vCPUs (AMD EPYC)."]}}